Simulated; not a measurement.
{"formula": "SrLa2TiN4", "space_group": "Cmcm", "property": "dielectric response", "method": {"name": "r²SCAN perturbation theory, at 0 K", "program": "dft", "known_error": "In our tests against measurements, in r²SCAN, electronic permittivities over 5, in transition metals' compounds, were typically 16% too high (12 crystals)."}, "notes": ["In our tests on crystals that have gaps under 1.5 eV and no Pb or Bi, the electronic permittivity was up to 40% off.", "The indices and the reflectance, at normal incidence, hold well below the gap and above the vibrations, and the polarisability is by Clausius and Mossotti's relation. A single permittivity is a mean over directions, and the single index and the reflectance follow from the mean electronic permittivity. The principal indices are listed lowest first, and the birefringence is their spread.", "Tensors have x along a and y in the plane of a and b, and a Born tensor is that of the atom at its site's listed position, with a row for each direction of the field. An element's sites are numbered in the structure's order.", "The listed frequencies are harmonic, at Γ and transverse, with each degenerate set given once, and a negative one is imaginary. Stability away from Γ wasn't calculated.", "The remaining notes are on the crystal's structure and ground state.", "The gap in r²SCAN is typically 20 to 30% too narrow, by our tests."], "caution": "Some of these results are doubtful; see the notes after them.", "values": {"static_permittivity": null, "electronic_permittivity": 7.04, "ionic_permittivity": null, "refractive_index": 2.65, "principal_refractive_indices": [2.591, 2.672, 2.697], "birefringence": 0.106, "reflectance_below_the_gap": 0.205, "electronic_polarisability_Å3_per_formula_unit": 22.6, "static_permittivity_tensor": null, "electronic_permittivity_tensor": [[7.14, 0, 0], [0, 6.71, 0], [0, 0, 7.27]], "born_charges_e": [{"site": "Sr", "mean": 2.3, "tensor": [[2.19, 0, 0], [0, 2.79, 0], [0, 0, 1.92]]}, {"site": "La", "mean": 4.21, "tensor": [[4.35, 0, 0], [0, 4.03, -0.21], [0, -0.28, 4.25]]}, {"site": "Ti", "mean": 3.46, "tensor": [[3.93, 0, 0], [0, 2.1, 0], [0, 0, 4.35]]}, {"site": "N1", "mean": -4.02, "tensor": [[-5.08, 0, 0], [0, -4.5, 0.93], [0, 1.01, -2.47]]}, {"site": "N2", "mean": -3.38, "tensor": [[-4.74, 0, 0], [0, -2.33, 0], [0, 0, -3.07]]}, {"site": "N3", "mean": -3.39, "tensor": [[-2.5, 0, 0], [0, -3.06, 0.9], [0, 1.35, -4.62]]}], "infrared_active_frequencies_cm-1": [-100, 45, 54, 75, 94, 103, 134, 140, 204, 212, 244, 274, 319, 354, 387, 439, 450, 477, 500, 633, 775], "permittivity_that_each_adds": null, "other_optical_frequencies_cm-1": [67, 70, 74, 78, 86, 99, 119, 124, 147, 167, 178, 191, 231, 236, 259, 286, 288, 319, 382, 405, 440, 473, 747, 749], "highest_polar_longitudinal_frequency_cm-1": 802}, "structure": {"cell": {"a": 3.636, "b": 12.44, "c": 12.525}, "sites": [["Sr", "4c", 0, 0.1075, 0.25], ["La", "8f", 0, 0.3706, 0.0387], ["Ti", "4c", 0, 0.8288, 0.25], ["N", "4a", 0, 0, 0], ["N", "4c", 0, 0.4049, 0.25], ["N", "8f", 0, 0.2612, 0.6305]], "relaxed_in": "r²SCAN", "starting_structure": "a calculated one from the Alexandria database"}, "ground_state": {"method": "r²SCAN", "program": "dft", "energy_above_hull_meV_per_atom": 99, "magnetic_order": "none"}, "notes_on_the_results": {"notes": ["The static permittivity is too unsure to count as a result. A vibration at Γ is imaginary, at 100i cm⁻¹, so in r²SCAN the crystal would distort, unless zero-point motion or heat holds it. The ions' response holds only at a minimum. Moving the atoms along the vibration at 100i cm⁻¹ would lower the space group to Cmc2_1. From the electrons and the real vibrations alone, the static permittivity would be 40.1 along a, 49.7 along b and 27.8 along c, with a mean of 39.2. That leaves out a polar vibration that came out imaginary or at zero, so a real crystal's value may be far higher for a field along that vibration's dipole.", "The lowest optical vibration's kinetic energy is 66% N and 31% Sr, and the highest one's 90% N.", "By site, the lowest vibration's kinetic energy is 56% N1 and 31% Sr.", "The structure's symmetry forbids piezoelectricity."]}, "run_times": {"this_property": ["r²SCAN DFPT Γ-point phonons, permittivity and Born charges with their ground state (16 atoms, 80 k-points, further k-points of its own for the field's response): 1.7 min on 16 vCPUs (Intel Xeon)."]}}